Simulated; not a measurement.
{"formula": "EuHg", "space_group": "Pm-3m", "property": "Mössbauer parameters", "of": {"nucleus": "151Eu"}, "method": {"name": "r²SCAN", "program": "dft", "known_error": "In our tests its isomer shifts missed 26 measured ones by 1.3 mm/s on average, of a range of 14."}, "notes": ["The parameters are for atoms at rest. Velocities are for the γ ray of 21.54 keV. The coupling is eQVzz, for the ground level's tabulated quadrupole moment Q of +903 mb (Stone, IAEA, INDC(NDS)-0833, 2021).", "The isomer shift is against EuF₃, from the density at the nucleus by a straight line that is fitted to the measured shifts of 26 sites. It spreads the shifts of Eu(II) about half as widely again as they are measured. For Eu(III) it has held only in oxides and a fluoride. Beside Cl and Br, r²SCAN left that ion partly divalent, and its shift 4 mm/s too low. We haven't compared this nucleus's calculated couplings with measured ones.", "Spin–orbit coupling is left out, which can move the gradients at and beside Eu and Hg. In our tests it moved some heavy elements' by next to nothing, and Bi's in Bi₂Se₃ by over half.", "The gradients are those of the magnetic state, whose order, uneven filling of the orbitals or slight distortion can give a site a gradient or an asymmetry that the structure's symmetry forbids.", "In a metal, Eu that is really trivalent or of intermediate valence can come out too nearly divalent, with a shift that is several mm/s too low.", "The remaining notes are on the crystal's structure and ground state.", "r²SCAN puts Eu's filled 4f levels too high, which narrows the gap of a compound of divalent Eu or closes it, and its volume can be 5% too small.", "r²SCAN can choose the wrong magnetic order in a metal."], "caution": "The crystal's structure or ground state is in some doubt; see the notes after the results.", "values": {"sites": {"Eu": {"isomer_shift_mm_per_s": -7.5, "quadrupole_coupling_mm_per_s": -1.56, "Vzz_1e21_V_per_m2": -1.24, "asymmetry": 0, "Vzz_axis": "along ⟨100⟩"}}}, "structure": {"cell": {"a": 3.859}, "sites": [["Eu", "1a", 0, 0, 0], ["Hg", "1b", 0.5, 0.5, 0.5]], "relaxed_in": "r²SCAN", "starting_structure": "a measured one from the Crystallography Open Database"}, "ground_state": {"method": "r²SCAN", "program": "dft", "energy_above_hull_meV_per_atom": 0, "magnetic_order": "antiferromagnetic"}, "notes_on_the_results": {"notes": ["No hyperfine field is given, since in our tests at Eu and Gd its contact part was 3 to 8 times the whole measured field.", "The structure's symmetry would allow no gradient at Eu, but the magnetic order, or a distortion too slight to be shown, breaks that symmetry.", "The remaining notes are on the crystal's structure and ground state.", "In its magnetic order, a distortion strains the crystal by up to 1.2%, which is averaged out in the structure that is given.", "Spin–orbit coupling takes the ground state's density of states at the Fermi level from 0.69 to 0.82 per eV per atom."]}, "run_times": {"this_property": ["r²SCAN single point with electric field gradients, 2 runs (4 atoms, spin-polarised): 42 s (3,388 k-points) and 87 s (9,000 k-points) on 16 vCPUs (AMD EPYC)."]}}